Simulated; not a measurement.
{"formula": "CaAlSiO4(OH)", "space_group": "P2_12_12_1", "property": "band gap", "method": {"name": "HSE06, without phonons or spin–orbit coupling, but for the values that name the coupling", "program": "dft"}, "notes": ["HSE06's band edges were sought on its k-mesh, at points where the ground state's bands lie at or near their edges, and where its own levels pointed to a narrower gap. So a place that symmetry doesn't fix is usually taken from those bands, and is only rough.", "Coordinates of k are in the reciprocal axes of the conventional cell."], "values": {"band_gap_eV": 7.35, "gap_type": "indirect", "valence_top_at": "near k = (0.22, 0, 0)", "conduction_bottom_at": "Γ", "least_direct_gap_eV": 7.39, "least_direct_gap_at": "Γ", "band_gap_with_spin_orbit_eV": 7.35}, "structure": {"cell": {"a": 5.68, "b": 7.048, "c": 8.529}, "sites": [["Ca", "4a", 0.0297, 0.1376, 0.3361], ["Al", "4a", 0.243, 0.2612, 0.9951], ["H", "4a", 0.0189, 0.9777, 0.0081], ["Si", "4a", 0.0124, 0.6192, 0.8099], ["O", "4a", 0.0046, 0.1039, 0.0652], ["O", "4a", 0.0101, 0.9286, 0.5715], ["O", "4a", 0.0726, 0.7878, 0.9316], ["O", "4a", 0.2322, 0.1475, 0.79], ["O", "4a", 0.2417, 0.6122, 0.6924]], "relaxed_in": "r²SCAN", "starting_structure": "a measured one from the Crystallography Open Database"}, "ground_state": {"method": "r²SCAN", "program": "dft", "energy_above_hull_meV_per_atom": 0, "band_gap_eV": 6.31, "magnetic_order": "none"}, "notes_on_the_results": {"notes": ["At their nearest, the two edges' k-points lie 0.25 Å⁻¹ apart.", "Spin–orbit coupling doesn't change the gap in r²SCAN on this structure, and so is taken not to change HSE06's."], "on_the_method": {"known_error": "In our tests on 19 crystals other than halides to which it gave over 6 eV, HSE06 missed the measured gap, mostly an edge of absorption, by 0.65 eV on average, and was usually too narrow."}}, "run_times": {"this_property": ["HSE06 single point with band energies (36 atoms, 16 k-points, bands at 1 k-point): 40 s on 16 vCPUs (AMD EPYC).", "r²SCAN+SOC single point with band energies (36 atoms, 24 k-points, with a search for the band edges over many further k-points): 2.5 min on 16 vCPUs (AMD EPYC).", "Together these used 50 vCPU-minutes.", "Of these, the runs added for a study of the band edges with spin–orbit coupling (methods run: r²SCAN+SOC) used 39 vCPU-minutes.", "A calculation may also rest on runs that weren't added for it."]}}